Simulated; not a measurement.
{"formula": "Na3ScRh2O6", "space_group": "C2/m", "property": "spin–orbit splittings at the band edges", "method": {"name": "r²SCAN with spin–orbit coupling", "program": "dft", "known_error": "In our tests on 11 semiconductors with no atom heavier than tellurium, r²SCAN's split-off energies were typically 5% under the measured ones (in Carrier and Wei, arXiv:cond-mat/0403409), while its gaps are usually too narrow, and its spin splittings have had only one test against measurement (Sakano et al., arXiv:1205.3005)."}, "notes": ["The bands, and so the gap, were made self-consistent with spin–orbit coupling, with no atom moved.", "The crystal has an inversion, which with time reversal keeps every level twofold, so no band's spins are split.", "Coordinates of k are in the reciprocal axes of the conventional cell.", "The remaining notes are on the crystal's structure and ground state.", "In our tests on compounds of Rh, Ir, Pd, Pt or Au with oxygen or a halogen, the gap in r²SCAN was typically 30 to 50% narrower than HSE06's, which may itself be too wide."], "values": {"r²SCAN_gap_without_the_coupling_eV": 1.93, "r²SCAN_gap_with_the_coupling_eV": 1.93, "valence_top_at": "near k = (0.03, 1, 0.47)", "conduction_bottom_at": "near k = (0.25, 0.99, 0.3)", "valence_spin_splitting_meV": 0, "valence_spin_splitting_coefficient_α_eV_Å": 0, "conduction_spin_splitting_meV": 0, "conduction_spin_splitting_coefficient_α_eV_Å": 0}, "structure": {"cell": {"a": 5.335, "b": 9.24, "c": 5.618, "beta": 108.37}, "sites": [["Na", "2a", 0, 0, 0], ["Na", "4g", 0, 0.3293, 0], ["Sc", "2d", 0, 0.5, 0.5], ["Rh", "4h", 0, 0.1666, 0.5], ["O", "4i", 0.2306, 0, 0.7093], ["O", "8j", 0.2384, 0.3305, 0.7078]], "relaxed_in": "r²SCAN", "starting_structure": "a calculated one from the Alexandria database"}, "ground_state": {"method": "r²SCAN", "program": "dft", "energy_above_hull_meV_per_atom": 7, "magnetic_order": "none"}, "notes_on_the_results": {"notes": ["Without the coupling, neither edge is a threefold level that lies clear of the other bands, so no split-off energy is given."]}, "run_times": {"this_property": ["r²SCAN+SOC single point with band energies (12 atoms, 80 k-points, with a search for the band edges over many further k-points): 15 s on 16 vCPUs (Intel Xeon)."]}}